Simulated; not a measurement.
{"formula": "CrVS4", "space_group": "P-6m2", "property": "band gap", "method": {"name": "HSE06, without phonons or spin–orbit coupling", "program": "dft", "known_error": "In our tests on 44 magnetic insulators of 3d metals, HSE06 missed the measured gap, mostly an edge of absorption, by 0.7 eV on average, and was usually too wide."}, "notes": ["The least direct gap is taken within one spin.", "Whether the gap is direct is judged in the zone of the magnetic cell, which is 4 times as large as the crystal's primitive cell and folds its bands.", "HSE06 can open a false gap in a magnetic chalcogenide, pnictide or intermetallic compound of V, Cr, Fe, Co or Ni that is really a metal, or make a real gap far too wide: in one of our tests three times the measured one.", "The remaining notes are on the crystal's structure and ground state.", "r²SCAN+rVV10 can choose the wrong magnetic order, or give one to a crystal that really has none."], "caution": "The crystal's structure or ground state is in some doubt; see the notes after the results.", "values": {"band_gap_eV": 0.51, "gap_type": "between opposite spins", "least_direct_gap_eV": 0.86}, "structure": {"cell": {"a": 3.147, "c": 12.162}, "sites": [["Cr", "1a", 0, 0, 0], ["V", "1d", "1/3", "2/3", 0.5], ["S", "2g", 0, 0, 0.3777], ["S", "2h", "1/3", "2/3", 0.1188]], "relaxed_in": "r²SCAN+rVV10", "starting_structure": "a guess, made by putting other elements into another crystal's structure, and relaxing or resizing it with learned potentials"}, "ground_state": {"method": "r²SCAN+rVV10", "program": "dft", "energy_above_hull_meV_per_atom": 103, "band_gap_eV": 0.1, "magnetic_order": "ferrimagnetic"}, "notes_on_the_results": {"notes": ["The valence top is in the majority spin, and the conduction bottom in the other.", "The remaining notes are on the crystal's structure and ground state.", "The crystal's relaxation began in space group P3m1 with 6 atoms in the primitive cell, and ended within 0.03 Å of the higher symmetry of space group P-6m2.", "In its magnetic order, a distortion strains the crystal by up to 0.2% and shifts atoms by up to 0.01 Å, which is averaged out in the structure that is given.", "Calculated moments can open a gap as narrow as this crystal's in one that is really a metal, as r²SCAN's do in TaSe₂, though a real gap may also be wider."]}, "run_times": {"this_property": ["HSE06 single point with band energies, 5 runs (24 atoms, 18 k-points, spin-polarised): from 2.5 min (bands at 5 k-points) to 4.7 min (bands at 10 k-points) on 16 vCPUs (AMD EPYC), summing to 17 min.", "PBEsol+U single point, 5 runs (24 atoms, 8 k-points, spin-polarised): 33 to 45 s each on 4 vCPUs (AMD EPYC), summing to 3.2 min.", "PBEsol+U search for the lowest filling of the orbitals (24 atoms, 8 k-points, spin-polarised, light settings): 5.3 min on 4 vCPUs (AMD EPYC).", "HSE06 single point with band energies (24 atoms, 18 k-points, bands at 11 k-points, spin-polarised): 14 min on 16 vCPUs (AMD EPYC).", "Together these used 8.8 vCPU-hours."]}}